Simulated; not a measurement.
{"formula": "Pd5InSb", "space_group": "P4/mmm", "property": "relaxed structure and formation energy", "method": {"name": "r²SCAN", "program": "dft", "known_error": "On alloys and other crystals with few anions or none in our tests, it missed measured formation enthalpies by 0.05 eV per atom and volumes by 1.5% on average. Its competing phases and elements may have used any of our builds. Put on one zero, their energies agreed within 0.13 meV per atom in nine of ten, but about one magnetic run in fifty ended in another state."}, "notes": ["A learned potential took the relaxation's first steps, and DFT finished it. No distortion of lower symmetry was looked for, except any that an order of spins or orbitals brings, so the crystal may be unstable against one.", "The values with spin–orbit coupling rest on a further run, with no atom moved. All the others leave it out.", "The hull is built from a list of measured and predicted phases of these elements, in the same method. Most of those were relaxed by a learned potential and then loosely by DFT, which in a few left the potential's cell as it was.", "In our tests the cohesive energies of 22 transition metals missed by 0.4 eV per atom on average, and a compound carries its elements' errors in proportion.", "The states at the Fermi level are averaged over about 0.1 eV.", "A label such as Pd1 counts that element's sites, in the structure's order.", "The formation energy is relative to fcc Pd (ferromagnetic in r²SCAN, unlike the real metal; the moments lower that metal by about 10 meV per Pd atom), tetragonal In and rhombohedral Sb.", "Our list of phases has no other structure of this formula, so none was compared."], "structure": {"cell": {"a": 4.069, "c": 7.307}, "sites": [["Pd", "1a", 0, 0, 0], ["Pd", "4i", 0, 0.5, 0.2689], ["In", "1c", 0.5, 0.5, 0], ["Sb", "1b", 0, 0, 0.5]], "relaxed_in": "r²SCAN", "before_relaxation": {"source": "a calculated one from the Open Quantum Materials Database", "space_group": "P4/mmm", "cell": {"a": 4.105, "c": 7.319}, "sites": [["Pd", "1a", 0, 0, 0], ["Pd", "4i", 0, 0.5, 0.2704], ["In", "1c", 0.5, 0.5, 0], ["Sb", "1b", 0, 0, 0.5]]}}, "values": {"formation_energy_eV_per_atom": -0.512, "energy_above_hull_meV_per_atom": 0, "cohesive_energy_eV_per_atom": 4.15, "band_gap_eV": 0.0, "states_at_fermi_level_per_eV_per_atom": 0.17, "unenhanced_sommerfeld_coefficient_mJ_per_K2_per_mol_of_atoms": 0.4, "density_g_per_cm3": 10.55, "volume_Å3_per_atom": 17.28, "magnetic_order": "none", "formation_energy_with_spin_orbit_eV_per_atom": -0.507, "band_gap_with_spin_orbit_eV": 0.0, "states_at_fermi_level_with_spin_orbit_per_eV_per_atom": 0.17, "dimensions_of_bonding": 3, "is_polar": false, "nearest_neighbours_Å": {"Pd–Sb": 2.64, "Pd–In": 2.83, "Pd–Pd": 2.83}, "neighbours": {"Pd1": "8 Pd at 2.83 Å and 4 In at 2.88 Å [cuboctahedron]", "Pd2": "2 Sb at 2.64 Å, 7 Pd (2 at 2.83, 4 at 2.88 and 1 at 3.38 Å) and 2 In at 2.83 Å", "In": "12 Pd (8 at 2.83 and 4 at 2.88 Å) [cuboctahedron]", "Sb": "8 Pd at 2.64 Å [cube]"}, "lowest_mixture_of_other_formulas": [{"formula": "Pd8Sb3", "space_group": "R-3c", "share_of_atoms": 0.524, "formation_energy_eV_per_atom": -0.45, "structure_is_from": "the Materials Project"}, {"formula": "Pd2In", "space_group": "Pnma", "share_of_atoms": 0.286, "formation_energy_eV_per_atom": -0.566, "structure_is_from": "the Materials Project"}, {"formula": "Pd3In", "space_group": "I4/mmm", "share_of_atoms": 0.191, "formation_energy_eV_per_atom": -0.503, "structure_is_from": "the Materials Project"}], "energy_above_that_mixture_meV_per_atom": -19}, "notes_on_the_results": {"notes": ["The relaxed crystal is itself among the listed phases, one built by analogy with a form of Pd₅InAs.", "No lower state came from starting with parallel spins.", "Its electrons could fill whole bands, but these overlap the next by at least 1.55 eV."]}, "run_times": {"relaxation_and_ground_state": ["The learned potential PET-MAD, first guess at the structure, which DFT may not use (7 atoms): 12 s on 4 vCPUs (AMD EPYC).", "r²SCAN single point, 5 runs (7 atoms): from 8 s (294 k-points, light settings) to 15 s (720 k-points) on 4 vCPUs (AMD EPYC), summing to 56 s.", "r²SCAN relaxation (7 atoms, 300 k-points, 5 steps): 14 s on 4 vCPUs (AMD EPYC).", "r²SCAN relaxation (7 atoms, 720 k-points, 4 steps): 10 s on 16 vCPUs (AMD EPYC).", "r²SCAN single point with band energies (7 atoms, 384 k-points, bands at 186 k-points): 19 s on 4 vCPUs (AMD EPYC).", "r²SCAN single point with density of states (7 atoms, 144 k-points, 1,152-point k-mesh for the density of states): 15 s on 4 vCPUs (AMD EPYC).", "r²SCAN+SOC single point with density of states (7 atoms, 144 k-points, 1,152-point k-mesh for the density of states): 17 s on 16 vCPUs (AMD EPYC).", "Together these used 15 vCPU-minutes."]}}